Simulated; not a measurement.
{"formula": "Ba3Zn2In3", "space_group": "C2/m", "property": "Bader charges", "method": {"name": "r²SCAN, with Bader's analysis of the density", "program": "our DFT code", "known_error": "In our tests on over 100 crystals, our DFT code's and VASP's mean charges of an element differed by 0.01 e in the median, and by about 0.3 e at most, in perchlorates, where our DFT code's match a calculation with all the electrons."}, "notes": ["Sites are numbered by element in the order of the structure's list, and are given only where an element's atoms differ by 0.05 e or more.", "A Bader charge is not an oxidation state: in a salt it's usually smaller, and in an alloy it also counts how the atoms share the space.", "Our own script averages the atoms' charges, and gives any maximum of the density on a bond between two like atoms of a non-metal or metalloid to those atoms.", "Electrons between the atoms, as in an electride, count as an atom's unless the density has a maximum there."], "values": {"mean_charges_e": {"Ba": 1.17, "Zn": -0.48, "In": -0.85}, "charges_of_unlike_sites_e": {"In1": -1.03, "In2": -0.76}, "mean_basin_volumes_Å3": {"Ba": 31.7, "Zn": 24.2, "In": 41.1}}, "structure": {"cell": {"a": 19.746, "b": 4.459, "c": 6.115, "beta": 97.64}, "sites": [["Ba", "2a", 0, 0, 0], ["Ba", "4i", 0.1506, 0, 0.555], ["Zn", "4i", 0.2297, 0, 0.0842], ["In", "2d", 0, 0.5, 0.5], ["In", "4i", 0.3546, 0, 0.9321]], "relaxed_in": "r²SCAN", "starting_structure": "a calculated one from the Alexandria database"}, "ground_state": {"method": "r²SCAN", "program": "our DFT code", "energy_above_hull_meV_per_atom": 67, "magnetic_order": "none"}, "notes_on_the_results": {"notes": ["The remaining notes are on the crystal's structure and ground state.", "Another structure of this formula, one from Alexandria in space group Cmcm, lies 25 meV per atom below the crystal."]}, "run_times": {"this_property": ["Our DFT code, r²SCAN single point with Bader charges (8 atoms, 360 k-points): 13 s on 16 vCPUs (Intel Xeon)."]}}